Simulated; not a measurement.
{"formula": "CsLu7S11", "space_group": "Cmce", "property": "relaxed structure and ground state", "method": {"name": "PBE0", "program": "dft", "in_general": "The crystal is relaxed with density functional theory in a plane-wave PAW code, using PBE0, a hybrid functional with a quarter of exact exchange, with spin. DFT starts from a learned potential's guess (PET-MAD or PET-OMat) where that lies near the starting structure, and from the starting structure too where the guess goes far. A few collinear magnetic orders are tried wherever a moment survives, and the relaxation keeps the starting symmetry unless such an order lowers it. All this is at 0 K, for perfectly ordered crystals, without zero-point energy, spin–orbit coupling, a Hubbard U or long-range dispersion forces. Here r²SCAN relaxes each crystal first and searches its magnetic orders. PBE0 then relaxes it again on a coarser k-mesh, and its energy is corrected to the usual mesh by the change that r²SCAN shows between the two. In HSE06, where we tested it, that leaves an error of about 2 meV per atom in an insulator, and up to 20 in a metal. Where both functionals give a crystal no moments and a gap of over 0.15 eV, and r²SCAN shows that the coarser mesh displaces its structure, that is corrected in the same way.", "caveats": ["Here k is in the reciprocal axes of the conventional cell. PBE0 is meant for wide gaps. In our tests, those that it put under 5 eV were 0.5 eV too wide on average, though ZnO's and AgCl's were a little too narrow."]}, "values": {"volume_Å3_per_atom": 25.61, "density_g_per_cm3": 5.84, "formation_energy_eV_per_atom": -2.232, "band_gap_eV": 3.62, "least_direct_gap_eV": 3.68, "magnetic_order": "none"}, "structure": {"cell": {"a": 15.378, "b": 13.421, "c": 18.861}, "sites": [["Cs", "8f", 0, 0.0899, 0.0943], ["Lu", "8c", 0.25, 0.25, 0], ["Lu", "8d", 0.3773, 0, 0], ["Lu", "8f", 0, 0.0967, 0.6759], ["Lu", "16g", 0.1274, 0.1744, 0.3263], ["Lu", "16g", 0.2441, 0.0795, 0.8411], ["S", "8e", 0.25, 0.2638, 0.25], ["S", "8f", 0, 0.0725, 0.4087], ["S", "8f", 0, 0.2376, 0.2472], ["S", "16g", 0.1267, 0.16, 0.5825], ["S", "16g", 0.1301, 0.1737, 0.9159], ["S", "16g", 0.13, 0.0027, 0.7445], ["S", "16g", 0.2422, 0.0861, 0.4177]], "relaxed_in": "PBE0", "starting_structure": "a measured one from the Crystallography Open Database", "before_relaxation": {"space_group": "Cmce", "cell": {"a": 15.228, "b": 13.357, "c": 18.777}, "sites": [["Cs", "8f", 0, 0.0896, 0.0911], ["Lu", "8c", 0.25, 0.25, 0], ["Lu", "8d", 0.3768, 0, 0], ["Lu", "8f", 0, 0.0969, 0.6758], ["Lu", "16g", 0.1271, 0.1743, 0.3265], ["Lu", "16g", 0.2432, 0.0795, 0.8411], ["S", "8e", 0.25, 0.2638, 0.25], ["S", "8f", 0, 0.0742, 0.4089], ["S", "8f", 0, 0.2363, 0.246], ["S", "16g", 0.1264, 0.1603, 0.5821], ["S", "16g", 0.1277, 0.1727, 0.9165], ["S", "16g", 0.1295, 0.0023, 0.7449], ["S", "16g", 0.2438, 0.0862, 0.4177]]}}, "measured": ["Measured at an unlisted temperature: a = 15.228 Å, b = 13.357 Å and c = 18.777 Å (Lin et al., Inorganic Chemistry, 2012; COD 4328906). The relaxed volume is 1.9% larger. In the measured cell, the relaxed fractional coordinates put every atom within 0.06 Å of its measured place."], "notes_on_the_results": {"notes": ["Relaxed CsLu₇S₁₁: space group Cmce, 76 atoms in the primitive cell, 25.61 Å³ per atom, 5.84 g/cm³", "Neighbours: Cs has 11 S at 3.50 to 4.07 Å. Lu1, Lu2, Lu4 and Lu5 have 6 S at 2.58 to 2.85 Å [LuS₆ octahedron, angles 82 to 100°]. Lu3 has 6 S at 2.60 to 2.77 Å [LuS₆ octahedron, angles 83 to 99°]. S1 has 4 Lu (2 at 2.66 and 2 at 2.72 Å). S2 has 5 Lu (2 at 2.73, 1 at 2.77 and 2 at 2.85 Å). S3 has 3 Lu at 2.60 Å and 1 Cs at 3.50 Å. S4 and S6 have 4 Lu at 2.65 to 2.76 Å and 1 Cs at 3.85 to 3.89 Å. S5 has 3 Lu (1 at 2.58, 1 at 2.64 and 1 at 2.65 Å) and 2 Cs at 4.07 Å. S7 has 4 Lu at 2.66 to 2.74 Å and 1 Cs at 3.97 Å. The shortest Lu–Lu distance is 3.44 Å.", "Formation energy: −2.232 eV per atom, from bcc Cs (space group Im-3m), hcp Lu (space group P6_3/mmc, ferromagnetic in the lowest state that our search found in PBE0, unlike the real metal) and orthorhombic S₈ (space group Fddd).", "Magnetism: no moments.", "r²SCAN had relaxed the crystal to 25.23 Å³ per atom.", "Band gap (PBE0): 3.62 eV, indirect, from Γ to the zone-boundary point k = (1, 0, 0). The least direct gap is 3.68 eV, at the zone-boundary point k = (1, 0, 0). On this structure r²SCAN's gap is 2.32 eV, and its least direct gap is 2.38 eV. Here k is in the reciprocal axes of the conventional cell. PBE0 is meant for wide gaps. In our tests, those that it put under 5 eV were 0.5 eV too wide on average, though ZnO's and AgCl's were a little too narrow."]}, "run_times": {"this_calculation": ["The learned potential PET-MAD, first guess at the structure, which DFT may not use (76 atoms): 10 s on 4 vCPUs (Intel Xeon).", "r²SCAN single point, 3 runs (76 atoms): from 60 s (8 k-points, spin-polarised) to 98 s (32 k-points) on 16 vCPUs, summing to 3.9 min.", "r²SCAN single point (76 atoms, 2 k-points): 40 s on 4 vCPUs (AMD EPYC).", "r²SCAN relaxation (76 atoms, 8 k-points, 5 steps): 69 s on 16 vCPUs (AMD EPYC).", "PBE0 relaxation (76 atoms, 2 k-points, 5 steps): 1.7 min on 32 vCPUs (AMD EPYC).", "r²SCAN single point with band energies, 2 runs (76 atoms, 8 k-points): 39 s (bands at 8 k-points) and 2.8 min (bands at 12 k-points) on 16 vCPUs.", "PBE0 single point (76 atoms, 4 k-points): 4.0 min on 32 vCPUs (AMD EPYC).", "Together these used 5.4 vCPU-hours."]}}